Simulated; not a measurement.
{"formula": "NdAuGe", "space_group": "P6_3mc", "property": "Seebeck coefficient against doping and temperature", "of": {"carriers": "holes"}, "method": {"name": "Boltzmann equation at a constant relaxation time, on r²SCAN's bands with spin–orbit coupling", "program": "VASP 6.6.1 and BoltzTraP2 26.3.1", "known_error": "In our tests on six undoped semimetals at 300 K, it had the wrong sign in four, and missed the measured coefficients by 9 to 177 μV/K. In later tests with our DFT code on ScAs and WSi₂, whose bands overlap by over 1 eV, it had the right signs, and missed their small coefficients by up to 7 μV/K. Our only test on a doped crystal whose bands overlap by over 0.1 eV in r²SCAN was Cu₃SbSe₄, which is really a semiconductor, and there it missed measured coefficients by up to 340 μV/K."}, "notes": ["The bands are VASP's, with its own PAW files, since our DFT code can't give spin–orbit coupling with the PAW files that we made to hold 4f in the core. So their gap without the coupling can differ from the ground state's.", "Each mass is that of one parabolic band with as many holes and the same conductivity or Seebeck coefficient. Those are of the holes alone, and count the undoped crystal's own among them.", "The values without an axis are for grains of all orientations side by side.", "While one sign of carrier conducts, the coefficient depends on how the relaxation time changes with energy, and not on its length. The second set of values has scattering in proportion to the density of states, which in doped crystals missed measurements by more, nearly always falling short, and sometimes had the wrong sign. Among undoped semimetals it had the measured sign in CoSi, NbP, NbAs, TaAs and ScAs, but on r²SCAN's bands not in Fe₂VAl.", "Doping only moves the Fermi level in the static crystal's bands, which is crude at 10²¹ per cm³. Phonon drag and polarons are left out, and whether the crystal can be so doped or so heated isn't calculated.", "The remaining notes are on the crystal's structure and ground state.", "Nd is calculated as trivalent, with its 4f electrons held in the core, so their moment and levels are left out. Its PAW file is pslibrary's, regenerated with an added f projector that was set by agreement with VASP.", "The ground state's values with spin–orbit coupling are our DFT code's without it, plus the changes that VASP finds in r²SCAN, since our DFT code can't add it with our PAW files that hold 4f electrons in the core."], "caution": "Some of these results are doubtful; see the notes after them.", "values": {"net_doping_per_cm3": [1e+18, 1e+19, 1e+20, 1e+21], "seebeck_coefficient_microvolt_per_K": {"300 K": [-9, -9, -8, 7], "600 K": [-13, -13, -11, 8], "900 K": [-14, -13, -12, 8]}, "seebeck_coefficient_with_scattering_by_density_of_states_microvolt_per_K": {"300 K": [50, 50, 55, 27], "600 K": [94, 94, 93, 32], "900 K": [84, 84, 81, 30]}, "seebeck_coefficient_by_axis_microvolt_per_K": {"a": {"300 K": [-6, -6, -6, 7], "600 K": [-4, -4, -3, 11], "900 K": [0, 1, 2, 14]}, "c": {"300 K": [-28, -28, -25, 4], "600 K": [-57, -56, -52, -9], "900 K": [-78, -77, -74, -27]}}, "conductivity_over_relaxation_time_1e18_per_ohm_m_s": {"300 K": [83, 83, 82, 82], "600 K": [85, 85, 84, 85], "900 K": [88, 88, 88, 88]}, "conductivity_over_relaxation_time_by_axis_1e18_per_ohm_m_s": {"a": {"300 K": [110, 110, 100, 100], "600 K": [110, 110, 110, 110], "900 K": [110, 110, 110, 110]}, "c": {"300 K": [39, 39, 38, 35], "600 K": [43, 43, 42, 35], "900 K": [47, 47, 46, 37]}}, "undoped_seebeck_coefficient_microvolt_per_K": {"300 K": -9, "600 K": -13, "900 K": -14}, "undoped_seebeck_coefficient_with_scattering_by_density_of_states_microvolt_per_K": {"300 K": 50, "600 K": 94, "900 K": 84}, "undoped_seebeck_coefficient_by_axis_microvolt_per_K": {"a": {"300 K": -6, "600 K": -4, "900 K": 0}, "c": {"300 K": -28, "600 K": -57, "900 K": -78}}, "undoped_conductivity_over_relaxation_time_1e18_per_ohm_m_s": {"300 K": 83, "600 K": 85, "900 K": 88}, "undoped_conductivity_over_relaxation_time_by_axis_1e18_per_ohm_m_s": {"a": {"300 K": 110, "600 K": 110, "900 K": 110}, "c": {"300 K": 39, "600 K": 43, "900 K": 47}}, "undoped_carriers_of_each_sign_per_cm3": {"300 K": 7.1e+20, "600 K": 7.6e+20, "900 K": 8.6e+20}, "fermi_level_below_the_valence_band_top_eV": {"300 K": [0.77, 0.77, 0.78, 0.91], "600 K": [0.79, 0.79, 0.8, 0.93], "900 K": [0.82, 0.82, 0.83, 0.95]}, "conductivity_mass_in_electron_masses": {"300 K": [0.31, 0.31, 0.31, 0.36], "600 K": [0.32, 0.32, 0.33, 0.38], "900 K": [0.35, 0.35, 0.35, 0.41]}, "seebeck_mass_in_electron_masses": {"300 K": [0.39, 0.39, 0.38, 0.33], "600 K": [0.39, 0.39, 0.39, 0.32], "900 K": [0.38, 0.38, 0.38, 0.33]}, "highest_power_factor_over_relaxation_time_1e10_W_per_m_K2_s": {"300 K": 0.36, "600 K": 0.54, "900 K": 0.56}, "doping_at_that_power_factor_per_cm3": {"300 K": 1e+21, "600 K": 1e+21, "900 K": 1e+21}, "seebeck_coefficient_at_that_power_factor_microvolt_per_K": {"300 K": 7, "600 K": 8, "900 K": 8}, "overlap_of_these_bands_eV": 0.87}, "structure": {"cell": {"a": 4.44, "c": 7.988}, "sites": [["Nd", "2a", 0, 0, 0], ["Au", "2b", "1/3", "2/3", 0.2336], ["Ge", "2b", "1/3", "2/3", 0.7769]], "relaxed_in": "r²SCAN", "starting_structure": "a calculated one from the Materials Project"}, "ground_state": {"method": "r²SCAN", "program": "our DFT code", "energy_above_hull_meV_per_atom": 0, "magnetic_order_without_4f_moments": "none"}, "notes_on_the_results": {"notes": ["The undoped crystal's own electrons and holes change the coefficient by 10 μV/K or more up to 10²⁰ per cm³ at 300 K, up to 10²¹ at 600 K and up to 10²¹ at 900 K, and the second set's often at heavier doping and lower temperature too. Those values, of which some even have their sign reversed, hang on the overlap, and on giving electrons and holes the same relaxation time. r²SCAN can close a real gap.", "The bands have an overlap of 0.87 eV, against an overlap of 0.81 eV without spin–orbit coupling. A narrow gap or an overlap can change much with the method, and these results with it. The 4f electrons of Nd are held in the core. That leaves out their moments, which would scatter the carriers, and their levels, which may lie in the gap and trap them.", "Within 0.3 eV of their top, the valence bands have maxima at a point near k = (0.02, 0.01, 0) (one valley, in one spin–orbit branch) and at a point near k = (0.02, 0, 0) (one valley, in one spin–orbit branch, 0.01 eV lower). Here k is in the reciprocal axes of the conventional cell. Valleys with a barrier of under 15 meV between them count as one. Where the coupling parts the spins, a valley that is named for a point may lie beside it.", "BoltzTraP2 interpolated the bands from 716 k-points that symmetry leaves distinct, and misses further points in and around the overlap by about 2 meV.", "If the real crystal has a gap, even HSE06 may leave it too narrow or closed, since the structure was relaxed without one, which can move the bonds that set it.", "The undoped values hang on the overlap, and the coefficient above all on the assumption that electrons and holes have the same relaxation time. At 300, 600 and 900 K the two sets disagree even in its sign, so the bands alone don't settle it.", "The highest power factor is sought among the dopings of 10¹⁷ to 10²¹ per cm³ that give the coefficient the carriers' own sign, and leave the Fermi level within 0.5 eV of the overlap. At 300, 600 and 900 K it is still rising at one of those limits. At 300, 600 and 900 K its coefficient is under 100 μV/K in size, so the carriers' own conduction of heat would leave a poor thermoelectric.", "The remaining notes are on the crystal's structure and ground state.", "Learned potentials relaxed some other structures of this formula and put them higher, and DFT didn't calculate them, so one may still be lower."]}, "run_times": {"this_property": ["VASP, r²SCAN single point, 2 runs (6 atoms): 49 s (48 k-points, light settings) and 2.4 min (405 k-points) on 4 vCPUs (AMD EPYC).", "VASP, r²SCAN single point with band energies (6 atoms, 405 k-points, bands at 90 k-points): 1.8 min on 16 vCPUs (AMD EPYC).", "VASP, r²SCAN+SOC single point with band energies, 4 runs (6 atoms, 600 k-points): from 24 min (bands at 36 k-points) to 63 min (bands at 253 k-points) on 16 vCPUs (AMD EPYC), summing to 3.3 h.", "BoltzTraP2, band interpolation and Boltzmann transport (6 atoms, 22 bands, 716 irreducible k-points): 67 s on 4 vCPUs (AMD EPYC).", "BoltzTraP2, band interpolation and search for valleys (6 atoms, 22 bands, 716 irreducible k-points): 49 s on 4 vCPUs (AMD EPYC).", "Together these used 54 vCPU-hours."]}}